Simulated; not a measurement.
{"formula": "In2S3", "space_group": "R-3c", "property": "point defect", "of": {"defect": "Zr on In's site"}, "method": {"name": "r²SCAN supercell at one k-point, searched from several starting structures in PBEsol, corrected for its size, and set against HSE06's band edges", "program": "VASP 6.6.1, with our DFT code for the band edges and the permittivity, and pydefect 0.10.1 for the correction", "known_error": "Twenty donors' levels were 0.15 eV from measured ones on average, but the seven deeper than 0.1 eV were 0.4 off and the worst 1.4; formation energies were 0.5 eV off for Schottky and Frenkel pairs, nearly all in halides, and a like calculation of neutral oxygen vacancies was 0.8 eV off."}, "notes": ["Charges from +1 to −1 were calculated, in a supercell of 50 atoms whose images lie 9.6 Å apart. There, at one mean-value k-point, away from Γ, VASP relaxed eight defect structures with PBEsol, and then, with r²SCAN, the best at each charge that the defect held. A relaxation stops, often at its first step in the second functional, once it is predicted to gain under 4 meV more in the first or 8 meV in the second, and that gain is counted. One that runs out of steps may have up to 50 meV left. The size correction (after Kumagai and Oba) uses a static permittivity of 17 to 22 by axis.", "Only the nearest neighbours are listed, so longer bonds may be left out.", "The remaining notes are on the crystal's structure and ground state.", "The measured crystal that matches it was made under high pressure, and may be only metastable at normal pressure.", "A real form can lie above another if it is made at high pressure or temperature. DFT can also misrank two forms, as r²SCAN puts rutile above anatase, and hcp Co above bcc."], "caution": "Some of these results are doubtful; see the notes after them.", "structure": {"cell": {"a": 6.6, "c": 17.729}, "sites": [["In", "12c", 0, 0, 0.1456], ["S", "18e", 0.2996, 0, 0.25]], "relaxed_in": "r²SCAN", "starting_structure": "a measured one from the Crystallography Open Database"}, "values": {"host_band_gap_eV": 1.39, "stable_charges": [1, 0], "further_charges_may_be_stable": true, "transition_levels": [{"charges": "+1/0", "above_valence_band_eV": 1.39, "below_conduction_band_eV": 0.0, "kind": "shallow donor"}], "formation_energy_with_fermi_level_at_valence_band_top_eV": {"+1": -1.27, "0": 0.12}, "formation_energy_with_fermi_level_in_mid_gap_eV": -0.57, "growth_for_these_energies": {"favours_the_defect": "most", "chemical_potentials_from_elements_at_0_K_eV": {"Zr": -3.77, "In": -0.66}, "in_equilibrium_with": ["solid In₁₁S₁₆ from the Materials Project", "solid ZrS₂ from the Materials Project"]}}, "ground_state": {"method": "r²SCAN", "program": "our DFT code", "energy_above_hull_meV_per_atom": 21, "magnetic_order": "none"}, "notes_on_the_results": {"notes": ["Aligned by the mean electrostatic potential, HSE06's valence-band top lies 0.36 eV below r²SCAN's, and its conduction-band bottom 0.02 eV above r²SCAN's, whose gap is 1.01 eV with the supercell's settings. Unless it is said below, a deep level stays put while those edges move, so its depth changes by that edge's shift.", "The level (+1/0) is shallow: no deeper state of its electron was found by a search that began in PBEsol, and a hydrogen-like model with a calculated band mass of 0.12 free-electron masses binds it by under 0.01 eV.", "At a charge of +1, it has 6 S at 2.52 to 2.67 Å, where In had 6 S at 2.57 to 2.71 Å.", "Where Zr has a partly filled d or f shell, its levels are less sure, since r²SCAN misplaces such a shell. At a charge of −1 the extra electrons spread widely from each of the search's usual starting structures that settled in PBEsol, whose conduction band lies too low. So four distorted starting structures were relaxed again at a k-point where that band lies 0.32 eV higher. None gave a settled structure with those electrons localised in the gap. A DX centre isn't ruled out.", "With the Fermi level less than 1.27 eV above the valence-band top its energy is below zero, so it would form until it had pushed the Fermi level back.", "The remaining notes are on the crystal's structure and ground state.", "The crystal lies 21 meV per atom above another structure of this formula, a measured one (COD 4000813) in space group I4_1/amd.", "At its size, the gap in r²SCAN is typically 20 to 40% too narrow, by our tests, and can be under half the real one."]}, "run_times": {"this_property": ["Our DFT code, r²SCAN single point (10 atoms, 50 k-points): 3 s on 4 vCPUs (AMD EPYC 9R45).", "Our DFT code, HSE06 single point with band energies (10 atoms, 4×4×4 k-mesh, bands at 2 k-points): 26 s on 16 vCPUs (AMD EPYC).", "Our DFT code, r²SCAN single point with band energies (10 atoms, 108 k-points, bands at 4 k-points): 4 s on 4 vCPUs (AMD EPYC 9R45).", "Our DFT code, r²SCAN DFPT Γ-point phonons, permittivity and Born charges with their ground state (10 atoms, 100 k-points, 8×8×8 k-mesh for the density and further k-points of its own for the field's response): 2.5 min on 4 vCPUs (Intel Xeon 6975P-C).", "pydefect, finite-size charge corrections, 10 runs: 2 to 3 s each on 4 vCPUs (AMD EPYC), summing to 23 s.", "Its runs, timed or not, include those on the perfect crystal, and any on an element, but not those behind its hull of competing phases."]}}